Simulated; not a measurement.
{"formula": "Tl2PbCu(NO2)6", "space_group": "Fmmm", "property": "infrared spectrum", "method": {"name": "r²SCAN, from the harmonic vibrations at Γ and the Born charges, with those charges from Berry phases, and with the electronic permittivity in HSE06", "program": "dft", "known_error": "In our tests of r²SCAN on 200 measured infrared and Raman lines of 41 crystals, half of the frequencies were within 1.6% and nine in ten within 7%, soft ones worst, but no intensity was compared with a measurement; none of those tests was on a magnet."}, "notes": ["In our tests HSE06's electronic permittivity was 5% below the measured one in MnO, and 7 to 25% below PBEsol+U's in four oxides.", "By symmetry, the optical modes are 9Ag + 7B1g + 7B2g + 7B3g, seen in Raman spectra alone; 10B1u + 10B2u + 10B3u, seen in infrared spectra alone; and 3Au, seen in neither.", "Only a few kinds of bond are examined in naming a mode's motion, so it may also stretch others.", "The lines are at their harmonic, transverse frequencies. Stability away from Γ wasn't calculated. Intensities are areas, averaged over directions and for a mole of the formula as it's written. A relative one has the largest as 100, and is null where symmetry forbids the line. Brackets give the direction of the field that is absorbed. Only the main shares of the kinetic energy are given.", "The values leave out spin–orbit coupling.", "The remaining notes are on the crystal's structure and ground state.", "r²SCAN can choose the wrong magnetic order, or give one to a crystal that really has none."], "caution": "Some of these results are doubtful; see the notes after them.", "structure": {"cell": {"a": 10.504, "b": 10.538, "c": 11.065}, "sites": [["Tl", "8f", 0.25, 0.25, 0.25], ["Pb", "4a", 0, 0, 0], ["Cu", "4b", 0, 0, 0.5], ["N", "8g", 0.3063, 0, 0], ["N", "8h", 0, 0.3061, 0], ["N", "8i", 0, 0, 0.2898], ["O", "16m", 0, 0.1009, 0.2302], ["O", "16n", 0.2457, 0, 0.0964], ["O", "16o", 0.1015, 0.2457, 0]], "relaxed_in": "r²SCAN", "starting_structure": "a measured one from the Crystallography Open Database"}, "values": {"infrared_active_lines": 30, "strongest_line_cm-1": 1267, "its_intensity_km_per_mol": 2401, "total_intensity_km_per_mol": 9864, "highest_polar_longitudinal_frequency_cm-1": 1386, "lines": [{"frequency_cm-1": 27, "symmetry": "B3g", "relative_intensity": null, "raman_active": true, "kinetic_energy": "Tl 100%"}, {"frequency_cm-1": 29, "symmetry": "B1g", "relative_intensity": null, "raman_active": true, "kinetic_energy": "Tl 100%"}, {"frequency_cm-1": 33, "symmetry": "B2g", "relative_intensity": null, "raman_active": true, "kinetic_energy": "Tl 99%"}, {"frequency_cm-1": 34, "symmetry": "B3u (∥ a)", "relative_intensity": 3, "raman_active": false, "kinetic_energy": "Tl 57%, Pb 18%"}, {"frequency_cm-1": 37, "symmetry": "B1u (∥ c)", "relative_intensity": 2, "raman_active": false, "kinetic_energy": "Tl 57%, Pb 19%"}, {"frequency_cm-1": 39, "symmetry": "B2u (∥ b)", "relative_intensity": 2, "raman_active": false, "kinetic_energy": "Tl 56%, Pb 21%"}, {"frequency_cm-1": 79, "symmetry": "B2g", "relative_intensity": null, "raman_active": true, "kinetic_energy": "O 73%, N 27%", "motion": "shifts NO₂ groups"}, {"frequency_cm-1": 86, "symmetry": "B3u (∥ a)", "relative_intensity": 9, "raman_active": false, "kinetic_energy": "Pb 55%, O 22%, N 20%"}, {"frequency_cm-1": 88, "symmetry": "B3g", "relative_intensity": null, "raman_active": true, "kinetic_energy": "O 72%, N 28%", "motion": "shifts NO₂ groups"}, {"frequency_cm-1": 90, "symmetry": "B1g", "relative_intensity": null, "raman_active": true, "kinetic_energy": "O 78%, N 22%", "motion": "shifts NO₂ groups"}, {"frequency_cm-1": 91, "symmetry": "Au", "relative_intensity": null, "raman_active": false, "kinetic_energy": "O 100%", "motion": "turns NO₂ groups"}, {"frequency_cm-1": 92, "symmetry": "B2u (∥ b)", "relative_intensity": 8, "raman_active": false, "kinetic_energy": "Pb 54%, O 26%"}, {"frequency_cm-1": 93, "symmetry": "B1u (∥ c)", "relative_intensity": 4, "raman_active": false, "kinetic_energy": "Pb 52%, O 24%"}, {"frequency_cm-1": 100, "symmetry": "Au", "relative_intensity": null, "raman_active": false, "kinetic_energy": "O 100%", "motion": "turns NO₂ groups"}, {"frequency_cm-1": 100, "symmetry": "B1u (∥ c)", "relative_intensity": 8, "raman_active": false, "kinetic_energy": "Cu 43%, O 42%"}, {"frequency_cm-1": 103, "symmetry": "B2u (∥ b)", "relative_intensity": 0, "raman_active": false, "kinetic_energy": "O 63%, N 26%", "motion": "shifts NO₂ groups"}, {"frequency_cm-1": 105, "symmetry": "B3u (∥ a)", "relative_intensity": 0, "raman_active": false, "kinetic_energy": "O 64%, N 23%", "motion": "shifts NO₂ groups"}, {"frequency_cm-1": 107, "symmetry": "B2g", "relative_intensity": null, "raman_active": true, "kinetic_energy": "O 96%", "motion": "turns NO₂ groups"}, {"frequency_cm-1": 114, "symmetry": "B1g", "relative_intensity": null, "raman_active": true, "kinetic_energy": "O 97%", "motion": "turns NO₂ groups"}, {"frequency_cm-1": 117, "symmetry": "B1u (∥ c)", "relative_intensity": 2, "raman_active": false, "kinetic_energy": "O 60%, Cu 24%", "motion": "shifts NO₂ groups"}, {"frequency_cm-1": 122, "symmetry": "B3g", "relative_intensity": null, "raman_active": true, "kinetic_energy": "O 99%", "motion": "turns NO₂ groups"}, {"frequency_cm-1": 132, "symmetry": "B2g", "relative_intensity": null, "raman_active": true, "kinetic_energy": "O 79%, N 21%", "motion": "shifts NO₂ groups"}, {"frequency_cm-1": 136, "symmetry": "B3g", "relative_intensity": null, "raman_active": true, "kinetic_energy": "O 76%, N 24%", "motion": "shifts NO₂ groups"}, {"frequency_cm-1": 146, "symmetry": "B2u (∥ b)", "relative_intensity": 0, "raman_active": false, "kinetic_energy": "O 64%, Cu 28%", "motion": "shifts NO₂ groups"}, {"frequency_cm-1": 152, "symmetry": "B3u (∥ a)", "relative_intensity": 0, "raman_active": false, "kinetic_energy": "O 67%, Cu 21%", "motion": "shifts NO₂ groups"}, {"frequency_cm-1": 158, "symmetry": "B1g", "relative_intensity": null, "raman_active": true, "kinetic_energy": "O 83%, N 17%", "motion": "shifts NO₂ groups"}, {"frequency_cm-1": 163, "symmetry": "B1u (∥ c)", "relative_intensity": 2, "raman_active": false, "kinetic_energy": "O 77%, N 21%", "motion": "shifts NO₂ groups"}, {"frequency_cm-1": 168, "symmetry": "Ag", "relative_intensity": null, "raman_active": true, "kinetic_energy": "O 73%, N 27%", "motion": "shifts NO₂ groups"}, {"frequency_cm-1": 176, "symmetry": "B2u (∥ b)", "relative_intensity": 0, "raman_active": false, "kinetic_energy": "O 92%", "motion": "turns NO₂ groups"}, {"frequency_cm-1": 178, "symmetry": "Au", "relative_intensity": null, "raman_active": false, "kinetic_energy": "O 100%", "motion": "turns NO₂ groups"}, {"frequency_cm-1": 179, "symmetry": "Ag", "relative_intensity": null, "raman_active": true, "kinetic_energy": "O 72%, N 28%", "motion": "shifts NO₂ groups"}, {"frequency_cm-1": 187, "symmetry": "B3g", "relative_intensity": null, "raman_active": true, "kinetic_energy": "O 92%", "motion": "turns NO₂ groups"}, {"frequency_cm-1": 209, "symmetry": "B3u (∥ a)", "relative_intensity": 3, "raman_active": false, "kinetic_energy": "O 57%, N 27%, Cu 15%", "motion": "turns NO₂ groups"}, {"frequency_cm-1": 234, "symmetry": "B2g", "relative_intensity": null, "raman_active": true, "kinetic_energy": "O 69%, N 31%", "motion": "turns NO₂ groups"}, {"frequency_cm-1": 251, "symmetry": "B1g", "relative_intensity": null, "raman_active": true, "kinetic_energy": "O 86%", "motion": "turns NO₂ groups"}, {"frequency_cm-1": 253, "symmetry": "B2u (∥ b)", "relative_intensity": 8, "raman_active": false, "kinetic_energy": "O 44%, Cu 43%", "motion": "shifts NO₂ groups"}, {"frequency_cm-1": 257, "symmetry": "B3u (∥ a)", "relative_intensity": 3, "raman_active": false, "kinetic_energy": "N 50%, O 49%", "motion": "turns NO₂ groups"}, {"frequency_cm-1": 260, "symmetry": "B1u (∥ c)", "relative_intensity": 0, "raman_active": false, "kinetic_energy": "O 77%", "motion": "turns NO₂ groups"}, {"frequency_cm-1": 267, "symmetry": "B2g", "relative_intensity": null, "raman_active": true, "kinetic_energy": "N 54%, O 46%", "motion": "turns NO₂ groups"}, {"frequency_cm-1": 268, "symmetry": "Ag", "relative_intensity": null, "raman_active": true, "kinetic_energy": "O 73%, N 27%", "motion": "shifts NO₂ groups"}, {"frequency_cm-1": 297, "symmetry": "B3u (∥ a)", "relative_intensity": 5, "raman_active": false, "kinetic_energy": "O 46%, Cu 41%"}, {"frequency_cm-1": 374, "symmetry": "B3g", "relative_intensity": null, "raman_active": true, "kinetic_energy": "N 77%, O 23%", "motion": "turns NO₂ groups"}, {"frequency_cm-1": 390, "symmetry": "B1u (∥ c)", "relative_intensity": 0, "raman_active": false, "kinetic_energy": "N 77%, O 22%", "motion": "turns NO₂ groups"}, {"frequency_cm-1": 411, "symmetry": "B1g", "relative_intensity": null, "raman_active": true, "kinetic_energy": "N 81%, O 19%", "motion": "turns NO₂ groups"}, {"frequency_cm-1": 420, "symmetry": "B2u (∥ b)", "relative_intensity": 0, "raman_active": false, "kinetic_energy": "N 81%, O 17%", "motion": "turns NO₂ groups"}, {"frequency_cm-1": 826, "symmetry": "B1u (∥ c)", "relative_intensity": 2, "raman_active": false, "kinetic_energy": "O 81%, N 19%", "motion": "bends NO₂ groups"}, {"frequency_cm-1": 831, "symmetry": "Ag", "relative_intensity": null, "raman_active": true, "kinetic_energy": "O 80%, N 20%", "motion": "bends NO₂ groups"}, {"frequency_cm-1": 831, "symmetry": "Ag", "relative_intensity": null, "raman_active": true, "kinetic_energy": "O 78%, N 22%", "motion": "bends NO₂ groups"}, {"frequency_cm-1": 831, "symmetry": "B2u (∥ b)", "relative_intensity": 9, "raman_active": false, "kinetic_energy": "O 76%, N 24%", "motion": "bends NO₂ groups"}, {"frequency_cm-1": 833, "symmetry": "B3u (∥ a)", "relative_intensity": 10, "raman_active": false, "kinetic_energy": "O 76%, N 24%", "motion": "bends NO₂ groups"}, {"frequency_cm-1": 849, "symmetry": "Ag", "relative_intensity": null, "raman_active": true, "kinetic_energy": "O 80%, N 20%", "motion": "bends NO₂ groups"}, {"frequency_cm-1": 1267, "symmetry": "B2u (∥ b)", "relative_intensity": 100, "raman_active": false, "kinetic_energy": "N 64%, O 36%", "motion": "stretches N–O antisymmetrically"}, {"frequency_cm-1": 1284, "symmetry": "B3g", "relative_intensity": null, "raman_active": true, "kinetic_energy": "N 63%, O 37%", "motion": "stretches N–O antisymmetrically"}, {"frequency_cm-1": 1328, "symmetry": "Ag", "relative_intensity": null, "raman_active": true, "kinetic_energy": "N 50%, O 50%", "motion": "stretches N–O symmetrically"}, {"frequency_cm-1": 1330, "symmetry": "B2u (∥ b)", "relative_intensity": 27, "raman_active": false, "kinetic_energy": "N 51%, O 49%", "motion": "stretches N–O symmetrically"}, {"frequency_cm-1": 1335, "symmetry": "B3u (∥ a)", "relative_intensity": 94, "raman_active": false, "kinetic_energy": "N 55%, O 45%", "motion": "stretches N–O"}, {"frequency_cm-1": 1337, "symmetry": "B1u (∥ c)", "relative_intensity": 57, "raman_active": false, "kinetic_energy": "N 58%, O 42%", "motion": "stretches N–O"}, {"frequency_cm-1": 1347, "symmetry": "Ag", "relative_intensity": null, "raman_active": true, "kinetic_energy": "N 52%, O 48%", "motion": "stretches N–O symmetrically"}, {"frequency_cm-1": 1348, "symmetry": "B3u (∥ a)", "relative_intensity": 20, "raman_active": false, "kinetic_energy": "N 61%, O 39%", "motion": "stretches N–O antisymmetrically"}, {"frequency_cm-1": 1351, "symmetry": "B2g", "relative_intensity": null, "raman_active": true, "kinetic_energy": "N 64%, O 36%", "motion": "stretches N–O antisymmetrically"}, {"frequency_cm-1": 1352, "symmetry": "B1u (∥ c)", "relative_intensity": 32, "raman_active": false, "kinetic_energy": "N 59%, O 41%", "motion": "stretches N–O"}, {"frequency_cm-1": 1356, "symmetry": "B1g", "relative_intensity": null, "raman_active": true, "kinetic_energy": "N 64%, O 36%", "motion": "stretches N–O antisymmetrically"}, {"frequency_cm-1": 1383, "symmetry": "Ag", "relative_intensity": null, "raman_active": true, "kinetic_energy": "N 53%, O 47%", "motion": "stretches N–O symmetrically"}]}, "ground_state": {"method": "r²SCAN", "program": "dft", "energy_above_hull_meV_per_atom": 130, "magnetic_order": "ferromagnetic", "kind_of_order_is_decided_in_this_method": false}, "notes_on_the_results": {"notes": ["The second strongest line, at 1335 cm⁻¹, is 94% as strong as the strongest, so a small error could make them change places.", "The Born charges, as means over directions and each element's atoms, are 1.80 for Tl, 3.37 for Pb, 1.53 for Cu, 1.23 for N and −1.32 for O. A line's dipole needn't follow from the mean Born charges, since their principal values run from 1.27 to 2.01 for Cu, from −0.47 to 2.86 for N and from −2.39 to −0.31 for O.", "The remaining notes are on the crystal's structure and ground state.", "The crystal's relaxation began in space group Fm-3 with 22 atoms in the primitive cell, and didn't keep that symmetry.", "The magnetic order is undecided, since the lowest states are too close to rank with confidence. The spins lie 7.4 Å or more apart and hardly couple, so they would be paramagnetic at all but the lowest temperatures.", "Without a U, the gap in r²SCAN of a compound with moments on an open d shell can be several times too narrow."]}, "run_times": {"this_property": ["r²SCAN finite-difference Γ-point phonons with their ground state, 2 runs (22 atoms, spin-polarised): 7.6 min (5×5×5 k-mesh) and 28 min (8×8×8 k-mesh) on 16 vCPUs (AMD EPYC).", "r²SCAN single point with Berry-phase polarisation, 28 runs (22 atoms, 5×5×5 k-mesh, spin-polarised): 12 to 37 s each on 16 vCPUs (AMD EPYC), summing to 12 min.", "HSE06 single point (22 atoms, 3×3×3 k-mesh, spin-polarised): 33 s on 16 vCPUs (AMD EPYC).", "HSE06 DFPT permittivity and Born charges with their ground state (22 atoms, 3×3×3 k-mesh, further k-points of its own for the field's response, spin-polarised): 6.7 min on 32 vCPUs (Intel Xeon).", "Together these used 16 vCPU-hours."]}}